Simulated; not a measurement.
{"material": "amorphous Sn₆₃Zn₃₇ oxide", "family": "amorphous oxide semiconductors", "design": {"base": "Sn", "second": "Zn", "second_percent": 37, "third": null, "third_percent": 0, "fourth": null, "fourth_percent": 0}, "nominal_atomic_percent": {"O": 61.98, "Sn": 23.95, "Zn": 14.07}, "method": "One cell of this glass, which learned potentials quenched from the melt and DFT then relaxed. One cell's values scatter about the glass's. Springs kept the hot anions from pairing. So fast a quench leaves more disorder than a real glass has, and the composition may really crystallise or unmix. VASP then calculated the cells in r²SCAN+rVV10 at one k-point, without spin. A cell counts as relaxed if no force is over 0.15 eV/Å. A learned potential proposes how the ions follow a strain or a field, and directions in which it slides are pinned. That can leave one cell's modulus a fifth too high. The moduli are Voigt's averages, an upper bound. Neighbours are counted within 1.32 times the cation's usual distance to its three nearest anions, and their means are over the cations. The mean bond length averages each kind of bond's median. The formation energy is from the elements' crystals and molecules, whose runs had their own cutoff and k-meshes, with no correction. The electrons' responses are plain r²SCAN's. ε∞ is from our DFT code, by perturbation theory on a 3×3×3 mesh, with the cells as VASP had relaxed them. The ions' part of κ is VASP's, with Born charges from a finite field at one k-point. The spectrum is VASP's, of independent electrons on a 3×3×3 mesh, with the empty bands raised by HSE06's shift. Tauc's line is fitted where α is 30,000 to 200,000 per cm, and no gap is given where it ends well below the cells' lowest transitions. The index is at 633 nm, from our DFT code's ε∞, with that spectrum's dispersion.", "check_against_measurements": {"summary": "Against measurements on dense films and bulk glasses of oxides and oxynitrides, this method's mean error, and its root-mean-square error in a change, were: density 1% low and 5% (45 cases); Young's modulus 18% low and 21% (29 cases); index 1% high and 3% (34 cases); dielectric constant κ 3% low and 37% (76 cases); Tauc gap 13% low and 23% (31 cases, and 1 with no value). Over amorphous materials of all sorts, they were 1% high and 2% for 50 bond lengths, and 1% high and 13% for 53 coordination numbers. No formation energy or thermal conductivity was compared. Those cases had ε∞ from VASP's finite field at one k-point, so the index and κ with our DFT code's ε∞ haven't been compared with measurements.", "properties": {"density": {"bar": "met", "least_change_taken_as_resolved": "12%"}, "Young's modulus": {"bar": "missed, with an error in a change of 21% (23% among films), against a bar of 11% and 64% for predicting no change", "least_change_taken_as_resolved": "26%"}, "refractive index": {"bar": "missed, with an error in a change of 4.1% among films, against a bar of 3.5% and 19% for predicting no change", "least_change_taken_as_resolved": "7%"}, "dielectric constant κ": {"bar": "missed, with an error in a change of 37% (45% among films), against a bar of 15% and 90% for predicting no change", "least_change_taken_as_resolved": "57%"}, "mean bond length": {"bar": "missed, with an error in a change of 2.7% among films, against a bar of 2% and 22% for predicting no change", "least_change_taken_as_resolved": "4%"}, "mean coordination number": {"bar": "missed, with an error in a change of 13% (15% among films), against a bar of 10% and 69% for predicting no change", "least_change_taken_as_resolved": "17%"}}}, "atoms_in_the_cell": {"O": 62, "Sn": 24, "Zn": 14}, "density_g_per_cm3": 6.19, "youngs_modulus_gpa": 118.174, "mean_coordination": 5.342, "mean_bond_length_angstrom": 2.033, "formation_energy_ev_per_atom": -1.714, "static_dielectric_constant": 13.411, "refractive_index": 2.087, "bulk_modulus_gpa": 117.562, "shear_modulus_gpa": 44.344, "electronic_dielectric_constant": 4.15, "hse06_gap_between_levels_at_gamma_ev": 2.401, "failures": [], "structure_from_the_learned_potential": {"cubic_cell_side_angstrom": 10.857, "positions_angstrom": {"O": [[10.638, 3.763, 7.254], [6.275, 5.49, 6.552], [8.682, 4.937, 9.742], [10.517, 4.283, 4.232], [9.736, 5.138, 1.982], [1.376, 8.312, 5.465], [10.26, 8.184, 2.668], [7.924, 8.305, 6.139], [6.374, 7.128, 4.431], [5.023, 1.233, 0.107], [4.719, 4.121, 8.019], [9.827, 1.868, 2.525], [8.616, 5.905, 7.453], [6.02, 6.367, 9.218], [1.146, 6.674, 1.483], [7.576, 4.902, 3.975], [4.294, 9.171, 4.656], [8.452, 2.168, 4.887], [2.178, 8.952, 3.116], [3.046, 10.739, 9.606], [6.398, 6.095, 1.274], [5.917, 0.901, 8.239], [3.753, 6.452, 6.062], [1.668, 5.885, 4.178], [1.974, 3.528, 1.815], [6.705, 0.158, 5.195], [2.484, 8.479, 0.221], [7.79, 3.136, 7.571], [6.973, 1.707, 2.757], [2.28, 0.428, 4.812], [2.646, 3.639, 5.865], [10.787, 9.903, 0.248], [3.517, 1.336, 7.633], [2.537, 9.619, 7.243], [8.433, 7.582, 0.348], [7.725, 9.279, 3.676], [8.098, 1.393, 10.633], [5.227, 9.283, 9.749], [0.731, 1.121, 7.26], [4.881, 9.753, 2.024], [3.389, 5.508, 0.286], [0.202, 1.823, 10.311], [8.738, 10.545, 1.82], [5.05, 3.51, 1.545], [7.88, 3.745, 1.43], [8.533, 0.619, 7.408], [2.573, 0.293, 1.466], [5.419, 8.873, 7.109], [10.044, 10.488, 4.825], [10.73, 9.249, 7.363], [2.903, 7.144, 8.62], [0.223, 7.349, 9.29], [0.816, 4.95, 9.871], [6.144, 3.554, 9.973], [0.73, 6.077, 7.022], [5.297, 2.525, 5.76], [4.777, 4.371, 4.073], [3.989, 1.607, 3.243], [2.904, 2.616, 10.18], [8.186, 9.314, 9.165], [3.944, 6.652, 2.917], [9.667, 6.768, 4.786]], "Sn": [[4.501, 4.52, 6.056], [8.891, 3.491, 3.269], [6.254, 9.038, 5.182], [2.994, 7.539, 4.489], [3.965, 9.962, 0.313], [9.854, 0.9, 0.717], [4.276, 10.251, 8.068], [3.432, 2.227, 1.35], [3.486, 10.521, 3.296], [0.915, 4.55, 5.737], [10.8, 6.24, 3.191], [1.987, 6.591, 10.341], [4.572, 2.382, 9.061], [7.011, 1.681, 6.479], [1.01, 8.802, 1.548], [0.929, 10.418, 6.005], [1.408, 7.923, 7.506], [5.756, 5.771, 3.117], [10.295, 5.381, 8.475], [8.386, 0.443, 3.696], [8.289, 5.59, 0.711], [7.895, 6.267, 5.583], [6.991, 4.756, 8.365], [6.617, 2.325, 0.828]], "Zn": [[9.785, 8.627, 9.984], [4.702, 7.093, 7.762], [9.53, 8.673, 4.617], [2.756, 5.275, 2.162], [5.56, 2.568, 3.764], [1.127, 3.42, 0.064], [7.541, 0.302, 9.181], [9.875, 2.019, 7.36], [6.787, 8.098, 9.719], [1.643, 1.086, 9.01], [8.833, 9.524, 7.3], [8.336, 8.693, 1.92], [3.224, 1.779, 5.779], [5.165, 5.156, 10.798]]}}, "structure_relaxed_by_dft": {"cubic_cell_side_angstrom": 10.846, "positions_angstrom": {"O": [[10.636, 3.765, 7.254], [6.276, 5.466, 6.556], [8.684, 4.925, 9.738], [10.519, 4.272, 4.231], [9.724, 5.147, 1.988], [1.366, 8.302, 5.448], [10.262, 8.187, 2.673], [7.908, 8.291, 6.141], [6.356, 7.117, 4.441], [5.017, 1.218, 0.1], [4.698, 4.11, 8.016], [9.825, 1.876, 2.518], [8.618, 5.896, 7.448], [6.025, 6.354, 9.217], [1.139, 6.672, 1.466], [7.575, 4.903, 3.973], [4.292, 9.175, 4.646], [8.417, 2.17, 4.864], [2.177, 8.944, 3.106], [3.037, 10.74, 9.591], [6.392, 6.081, 1.272], [5.909, 0.902, 8.23], [3.75, 6.447, 6.06], [1.677, 5.879, 4.167], [1.964, 3.522, 1.83], [6.687, 0.155, 5.19], [2.499, 8.478, 0.22], [7.803, 3.135, 7.553], [6.931, 1.648, 2.732], [2.255, 0.424, 4.797], [2.646, 3.634, 5.86], [10.794, 9.901, 0.239], [3.509, 1.334, 7.605], [2.528, 9.609, 7.232], [8.427, 7.565, 0.351], [7.713, 9.26, 3.667], [8.101, 1.386, 10.622], [5.212, 9.261, 9.729], [0.703, 1.116, 7.264], [4.876, 9.768, 2.023], [3.391, 5.508, 0.295], [0.2, 1.827, 10.295], [8.752, 10.524, 1.82], [5.05, 3.5, 1.549], [7.882, 3.723, 1.444], [8.513, 0.614, 7.4], [2.559, 0.304, 1.468], [5.404, 8.869, 7.09], [10.021, 10.49, 4.818], [10.712, 9.234, 7.35], [2.902, 7.136, 8.61], [0.221, 7.346, 9.279], [0.833, 4.947, 9.854], [6.146, 3.54, 9.958], [0.727, 6.081, 7.008], [5.298, 2.529, 5.752], [4.769, 4.369, 4.066], [3.98, 1.611, 3.266], [2.907, 2.624, 10.186], [8.175, 9.302, 9.162], [3.95, 6.662, 2.914], [9.65, 6.757, 4.772]], "Sn": [[4.495, 4.517, 6.053], [8.899, 3.497, 3.275], [6.248, 9.029, 5.173], [2.997, 7.537, 4.485], [3.97, 9.969, 0.306], [9.853, 0.901, 0.718], [4.263, 10.242, 8.052], [3.427, 2.229, 1.364], [3.472, 10.516, 3.294], [0.92, 4.549, 5.737], [10.8, 6.246, 3.187], [1.993, 6.589, 10.334], [4.554, 2.372, 9.046], [7.002, 1.677, 6.471], [1.015, 8.795, 1.537], [0.911, 10.417, 6.0], [1.405, 7.919, 7.493], [5.754, 5.768, 3.114], [10.295, 5.384, 8.473], [8.362, 0.439, 3.684], [8.278, 5.573, 0.714], [7.886, 6.264, 5.585], [6.999, 4.745, 8.366], [6.613, 2.31, 0.82]], "Zn": [[9.773, 8.62, 9.978], [4.706, 7.091, 7.769], [9.535, 8.664, 4.616], [2.762, 5.264, 2.18], [5.571, 2.57, 3.753], [1.136, 3.421, 0.06], [7.525, 0.294, 9.176], [9.843, 2.033, 7.379], [6.783, 8.087, 9.724], [1.621, 1.087, 8.998], [8.817, 9.515, 7.293], [8.337, 8.671, 1.922], [3.232, 1.777, 5.736], [5.158, 5.143, 10.777]]}}, "run_times": ["melt and quench on the learned potential PET-MAD-S 1.6 (100 atoms): 3,950 s on 16 vCPUs (AMD EPYC).", "r²SCAN response to a field in our DFT code, 4 runs (100 atoms): 28 to 31 s each on one H100."]}